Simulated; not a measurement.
{"solid": "Hf3Al2", "about": "A crystal that was calculated as a possible film or rival in conductors' atomic layer deposition. It may be unstable, or no solid at these temperatures. It was relaxed from a database's structure, with no shaking. No other forms were searched, so this needn't be the lowest or the usual one.", "method": "Plane-wave PAW DFT, with no Hubbard U or spin–orbit coupling. rev-vdW-DF2 made the structures, and the other functionals are single points on those. Each energy had a search for lower electronic states, and is extrapolated to no smearing. optB88-vdW is close kin to rev-vdW-DF2, so their agreement shows little, and RPBE has no dispersion, which leaves layered and molecular crystals strained or unbound. Every functional's thermal terms come from rev-vdW-DF2's harmonic phonons (by phonopy), at a fixed volume, with no electronic, magnetic or configurational entropy. Melting, sublimation and other changes of phase are ignored.", "lab_check": "Against 26 measured enthalpies of formation of silicides and aluminides, the mean absolute error was 0.032 eV an atom (5.9% of the mean size) in rev-vdW-DF2, 0.046 (8.6%) in r²SCAN+rVV10, 0.049 (9.1%) in optB88-vdW and 0.026 (4.8%) in RPBE. In rev-vdW-DF2, 226 differences between them of over 0.1 eV an atom (0.29 on average) were 15% off, and 100% had the right sign. So rev-vdW-DF2 met our pass mark (0.07 eV an atom and 15%, with differences under 50% off and 85% right in sign). Other solids weren't checked.", "formation_in_eV_an_atom": {"from": "solid Hf and solid Al", "static_energy": {"rev-vdW-DF2": -0.325, "r²SCAN+rVV10": -0.38, "optB88-vdW": -0.323, "RPBE": -0.334}, "agreement_on_that": "The methods agree on the sign, and range over 0.06 eV an atom, or 17% of their mean.", "enthalpy_at_298_K": {"rev-vdW-DF2": -0.322, "r²SCAN+rVV10": -0.378, "optB88-vdW": -0.321, "RPBE": -0.332}, "free_energy_at_200_°C": {"rev-vdW-DF2": -0.313, "r²SCAN+rVV10": -0.368, "optB88-vdW": -0.311, "RPBE": -0.322}, "free_energy_at_300_°C": {"rev-vdW-DF2": -0.31, "r²SCAN+rVV10": -0.366, "optB88-vdW": -0.309, "RPBE": -0.32}, "free_energy_at_400_°C": {"rev-vdW-DF2": -0.308, "r²SCAN+rVV10": -0.364, "optB88-vdW": -0.307, "RPBE": -0.317}}, "in_rev-vdW-DF2": {"space_group": "P4_2/mnm (136)", "volume_in_Å³_an_atom": 19.5, "shortest_distances_in_Å": {"Al–Al": 2.588, "Al–Hf": 2.734, "Hf–Hf": 3.207}, "structure": {"cell": {"a_Å": 7.538, "b_Å": 7.538, "c_Å": 6.863, "alpha": 90.0, "beta": 90.0, "gamma": 90.0}, "fractional_positions": "Hf 0.3463 0.3463 0.0000; Hf 0.1537 0.8463 0.5000; Hf 0.8463 0.1537 0.5000; Hf 0.6537 0.6537 0.0000; Hf 0.2040 0.7960 0.0000; Hf 0.7040 0.7040 0.5000; Hf 0.2960 0.2960 0.5000; Hf 0.7960 0.2040 0.0000; Hf 0.0000 0.5000 0.2500; Hf 0.0000 0.5000 0.7500; Hf 0.5000 0.0000 0.2500; Hf 0.5000 0.0000 0.7500; Al 0.1214 0.1214 0.2082; Al 0.3786 0.6214 0.7082; Al 0.6214 0.3786 0.7082; Al 0.8786 0.8786 0.2082; Al 0.6214 0.3786 0.2918; Al 0.3786 0.6214 0.2918; Al 0.1214 0.1214 0.7918; Al 0.8786 0.8786 0.7918"}, "phonons": {"atoms_in_the_supercell": 40, "highest_in_cm⁻¹_with_no_LO–TO_splitting": 396, "zero_point_energy_in_eV_an_atom": 0.032, "entropy_at_298_K_in_J/K_a_mole_of_formula_units": 178.4}}, "run_times": ["rev-vdW-DF2 relaxation of a crystal (20 atoms): 46 s on 16 vCPUs (Intel Xeon).", "rev-vdW-DF2 single point, with a search for lower electronic states (20 atoms): 63 s on 16 vCPUs (AMD EPYC).", "r²SCAN+rVV10 single point, with a search for lower electronic states (20 atoms): 180 s on 16 vCPUs (AMD EPYC).", "optB88-vdW single point, with a search for lower electronic states (20 atoms): 90 s on 16 vCPUs (Intel Xeon).", "RPBE single point, with a search for lower electronic states (20 atoms): 32 s on 16 vCPUs (AMD EPYC).", "rev-vdW-DF2 forces for phonopy's finite displacements, in the DFT code (40 atoms): 185 s on 16 vCPUs (AMD EPYC)."]}